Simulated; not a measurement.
{"material": "amorphous Ga₂₄Sb₉Se₆₇", "family": "selector and phase-change alloys", "design": {"base": "Se", "second": "Sb", "second_percent": 9, "third": "Ga", "third_percent": 24, "fourth": null, "fourth_percent": 0}, "nominal_atomic_percent": {"Ga": 24.0, "Sb": 9.0, "Se": 67.0}, "method": "One cell of this glass. A learned potential (a NEP) made a melt of about 100 atoms at 1400 K. The DFT code then cooled it on r²SCAN+rVV10's own forces, from 1200 to 300 K at 14 K/ps under 0.3 GPa, at Γ, with large-core PAW datasets, a cutoff of 300 eV, a smearing of 0.15 eV, steps of 10 fs and a loose convergence of the electrons. It then relaxed the atoms and the volume at 0 K, with its usual datasets. One cell's values scatter about the glass's. The load was chosen to bring six trial glasses near their measured densities when a learned potential cooled them. So fast a quench leaves more disorder than a real glass has, and the composition may really crystallise or unmix. The DFT code calculated the cells in r²SCAN+rVV10 at Γ, without spin. A cell counts as relaxed if no force is over 0.15 eV/Å. A learned potential proposes how the ions follow a strain or a field, and directions in which it slides are pinned. That can leave one cell's modulus a fifth too high. The moduli are Voigt's averages, an upper bound. Neighbours are counted within 0.4 Å of the sum of their covalent radii but not across four-membered rings, and their means are over the atoms. The mean bond length averages each kind of bond's median. The formation energy is from the elements' crystals, in the same build and at the same cutoff but on their own k-meshes, with no correction. The electrons' responses are plain r²SCAN's. ε∞ and the Born charges are by perturbation theory, on a shifted 2×2×2 mesh. The spectrum is the DFT code's, of independent electrons on a 2×2×2 mesh, with the empty bands raised by HSE06's shift. Tauc's line is fitted where α is 100,000 to 400,000 per cm. The index is at 1550 nm, from that spectrum alone. The index leaves out the defects' absorption, below the Tauc gap or under 0.25 eV in r²SCAN. From that cut up to the foot of the range of Tauc's fit, or to 0.2 eV above the cut if that is higher, ε₂ is capped by a curve of Tauc's form, (1 − cut/E)², which is scaled to meet the spectrum there, so that ε₂ falls to zero with no step. That shape is a choice. The cut, and the share of ε₂ that the cap keeps, are the whole glass's. A nearly gapless cell's index can be a fifth from the others'. In plain r²SCAN this cell's gap is 1.24 eV at Γ, but 1.17 eV on the spectrum's mesh, so a gap at Γ overstates its band gap.", "check_against_measurements": "None of these values has been checked against measurements.", "atoms_in_the_cell": {"Ga": 23, "Sb": 9, "Se": 65}, "density_g_per_cm3": 4.626, "youngs_modulus_gpa": null, "mean_coordination": 2.804, "mean_bond_length_angstrom": 2.47, "formation_energy_ev_per_atom": -0.37, "static_dielectric_constant": 13.015, "refractive_index": 2.641, "tauc_gap_ev": 1.786, "bulk_modulus_gpa": null, "shear_modulus_gpa": null, "electronic_dielectric_constant": 7.104, "hse06_gap_between_levels_at_gamma_ev": 1.717, "failures": [], "structure_relaxed_by_dft": {"cubic_cell_side_angstrom": 14.114, "positions_angstrom": {"Ga": [[8.685, 10.959, 0.559], [5.528, 2.062, 7.771], [12.991, 8.658, 7.741], [2.248, 9.73, 6.097], [1.34, 3.58, 4.75], [8.211, 6.349, 3.678], [7.511, 3.433, 3.038], [7.102, 3.186, 10.909], [11.183, 3.867, 10.286], [1.827, 6.591, 3.502], [11.759, 9.853, 0.305], [5.187, 4.805, 5.479], [13.438, 0.966, 11.325], [10.341, 7.336, 1.126], [9.85, 10.423, 7.225], [13.486, 6.366, 10.789], [8.612, 1.301, 8.817], [1.91, 7.149, 9.441], [4.051, 11.971, 4.515], [6.515, 10.436, 6.551], [5.202, 6.24, 10.731], [10.252, 6.844, 9.192], [10.904, 13.266, 13.412]], "Sb": [[14.097, 13.072, 0.243], [8.969, 0.397, 5.47], [10.756, 2.871, 2.678], [2.89, 13.09, 8.137], [7.824, 9.68, 10.514], [3.99, 9.45, 10.998], [12.354, 8.913, 4.387], [0.66, 3.994, 0.917], [0.866, 2.755, 8.546]], "Se": [[8.651, 12.751, 13.125], [12.573, 11.456, 12.809], [1.069, 8.84, 4.17], [8.746, 6.506, 11.002], [6.46, 6.769, 5.168], [6.702, 10.615, 1.782], [5.889, 12.875, 1.624], [2.517, 12.351, 12.605], [5.612, 7.958, 12.341], [9.534, 8.26, 3.186], [5.854, 3.624, 12.868], [9.677, 11.145, 9.489], [12.24, 7.025, 6.126], [11.246, 1.374, 4.753], [5.817, 12.557, 7.432], [10.726, 11.192, 2.196], [13.926, 12.927, 10.364], [12.183, 4.945, 12.142], [0.664, 11.196, 1.932], [8.599, 1.696, 1.853], [1.189, 9.293, 8.252], [5.694, 11.299, 10.377], [12.539, 2.065, 9.379], [3.148, 4.276, 1.483], [3.655, 12.494, 2.235], [4.197, 7.514, 8.901], [13.817, 2.855, 6.295], [7.789, 2.456, 6.826], [3.542, 10.517, 13.789], [3.09, 1.21, 11.18], [5.481, 2.922, 4.068], [10.788, 4.819, 8.176], [9.632, 9.015, 13.507], [7.154, 5.291, 9.547], [9.408, 4.367, 4.435], [5.807, 13.374, 5.189], [1.96, 12.155, 5.778], [6.318, 1.083, 9.849], [3.998, 0.078, 12.991], [2.753, 5.486, 5.438], [2.919, 6.633, 1.381], [4.556, 9.622, 5.199], [0.316, 5.56, 8.645], [12.729, 7.819, 1.024], [0.331, 13.865, 8.249], [7.133, 8.55, 8.124], [2.216, 1.685, 3.529], [0.356, 1.646, 2.09], [10.079, 13.917, 7.731], [12.217, 10.669, 6.519], [9.372, 2.304, 10.936], [1.483, 9.607, 0.368], [3.403, 1.224, 7.019], [9.303, 7.98, 7.199], [11.93, 1.268, 13.143], [7.348, 5.482, 1.527], [8.498, 10.949, 5.35], [1.345, 7.336, 11.741], [11.606, 13.326, 1.677], [12.072, 8.281, 9.968], [3.993, 4.446, 11.656], [4.873, 4.336, 7.865], [1.201, 2.329, 12.044], [9.468, 5.194, 0.478], [14.012, 5.048, 3.27]]}}, "notes_on_the_results": {"why_null": "Values of youngs_modulus_gpa, bulk_modulus_gpa and shear_modulus_gpa that aren't known to be sound are left out."}, "run_times": ["melt and quench on a learned NEP in LAMMPS, and an anneal on PET-MAD-S 1.6, of which only 4 hot melts are used here, 6 runs (97 to 103 atoms): 1,244 to 1,467 s each on 4 vCPUs (AMD EPYC).", "r²SCAN+rVV10 dynamics in the DFT code, for one of a quench's four stages, 16 runs (97 to 103 atoms): 209 to 265 s each on one H100.", "r²SCAN+rVV10 relaxation, 4 runs (97 to 103 atoms): 318 to 551 s each on 8 vCPUs (Intel Xeon).", "r²SCAN optical spectrum and HSE06 levels in the DFT code, 4 runs (97 to 103 atoms): 129 to 299 s each on 16 vCPUs (AMD EPYC, Intel Xeon).", "r²SCAN+rVV10 elastic constants in the DFT code, with the ions' moves proposed by the learned potential PET-MAD-S 1.6, 4 runs (97 to 103 atoms): 156 to 376 s each on 16 vCPUs (AMD EPYC, Intel Xeon).", "r²SCAN response to a field in the DFT code, 4 runs (97 to 103 atoms): 21 to 28 s each on one H100.", "r²SCAN+rVV10 force constants in the DFT code, along moves proposed by the learned potential PET-MAD-S 1.6, 4 runs (97 to 103 atoms): 114 to 216 s each on 16 vCPUs (AMD EPYC)."]}